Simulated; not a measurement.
{"material": "Ge/Zn₀.₃₇₅Cd₀.₆₂₅S on GaAs(110)", "family": "junctions between semiconductors of different families", "design": {"substrate": "GaAs", "face": "110", "first": "Ge", "second": "Zn0.375Cd0.625S"}, "junction": "Ge/Zn₀.₃₇₅Cd₀.₆₂₅S on GaAs(110)", "substrate": "GaAs", "face": "110", "method": "VASP. Each layer is strained to the substrate's lattice and relaxed in r²SCAN+rVV10. Its band edges are HSE06's, plus the shift that spin–orbit coupling gives the valence edge in r²SCAN. A superlattice of the two, relaxed in r²SCAN, lines them up. An alloy's conduction edge is the centre of its lowest unfolded valley. Its valence edge comes from the centre of its cell's three top levels, split again by the standard three-band formula, with its parents' calculated splitting under this strain and the cell's own strength of spin–orbit coupling.", "check_against_measurements": {"summary": "Against 14 measured junctions between families, the barrier for holes missed by 0.38 eV on average and by up to 0.75. Ten have germanium or its tin alloy as one side, six of them from one laboratory, and all ten steps came out too large in size. Only two join a III–V to a II–VI, and both came out about 0.2 eV too small. The other two, with silicon and copper chloride, came out 0.6 eV too small, and silicon-rich layers were left out of these rules after that was seen. Ten were measured on (001), where the offset depends on the interface's make-up, and all were calculated on (110). Barriers for electrons missed by 0.34 on average, their changes were no better than predicting none, and the gaps weren't scored.", "properties": {"barrier for holes": {"bar": "missed, with values 0.38 eV off on average against a bar of 0.34, though its error in a change is 0.17 where predicting no change has 0.49", "least_change_taken_as_resolved": "0.65 eV"}}, "failed": {"barrier for electrons": "an error in a change of 0.34 eV, against a bar of 0.17 and 0.33 for predicting no change"}}, "limits": "The atoms are at rest and the interfaces abrupt. Each layer is taken as coherent and uniform, whether or not it could be grown so. This method's gaps are mostly too small, by up to about 0.3 eV in cubic III–V compounds, 0.5 in cubic II–VI ones and 0.9 in ZnO, so it can close a narrow gap that is really open. Real interfaces between families mix and dope each other, which is left out. Against the centre of the top levels in cells of 256 atoms, in r²SCAN without spin–orbit coupling, an alloy's valence edge was mostly within 0.04 eV, but up to 0.12 too low in alloys of very unlike anions, whose highest, partly localised level lay up to 0.18 above it. The small cell also mixes the valleys, so the conduction edge can lie 0.3 eV above the cell's lowest level, and is then uncertain by about 0.1.", "definition": "A barrier is the step in energy that a carrier meets in passing from the first layer into the second, as the mean of the superlattice's two interfaces. For electrons it is the second layer's conduction edge less the first's, and for holes the first layer's valence edge less the second's.", "barriers_eV": {"HSE06": {"electrons": -0.278, "holes": 1.925}, "HSE06 with spin–orbit coupling": {"electrons": -0.278, "holes": 2.009}}, "alignment_as_calculated": "of type II, with electrons in the second layer and holes in the first, whose edges lie 0.43 eV apart (within the method's error of touching), though its smaller barrier is near enough to zero for the method's error to change the type", "first_layer": {"material": "Ge", "cell": "four atoms", "unstrained_a_by_Vegards_law_A": 5.65, "mean_strain_in_plane_percent": 0.02, "strain_along_growth_axis_percent": 0.04, "mean_tensile_stress_in_plane_GPa": -0.0, "mean_bond_lengths_A": {"Ge–Ge": 2.447}, "band_gap_eV": {"HSE06": 0.806, "HSE06 with spin–orbit coupling": 0.711}, "HSE06_valleys_above_conduction_edge_eV": {"L": [0.0, 0.0, -0.0, -0.0], "Γ": [0.08], "Δ": [0.24, 0.24, 0.24], "X": [0.44, 0.44, 0.44]}, "r2SCAN_splitting_of_top_two_valence_bands_eV": 0.002, "structure_before_relaxing": {"cell_A": [[3.996, 0.0, 0.0], [0.0, 5.651, 0.0], [0.0, 0.0, 3.995]], "symbols": ["Ge", "Ge", "Ge", "Ge"], "positions_A": [[0.0, 0.0, 0.999], [0.0, 1.413, 2.996], [1.998, 2.826, 2.996], [1.998, 4.238, 0.999]]}, "structure_after_relaxing": {"cell_A": [[3.996, 0.0, 0.0], [0.0, 5.651, 0.0], [0.0, 0.0, 3.997]], "symbols": ["Ge", "Ge", "Ge", "Ge"], "positions_A": [[0.0, 0.0, 0.999], [-0.0, 1.413, 2.998], [1.998, 2.826, 2.998], [1.998, 4.238, 0.999]]}}, "second_layer": {"material": "Zn0.375Cd0.625S", "cell": "one special quasirandom structure of 32 atoms", "unstrained_a_by_Vegards_law_A": 5.678, "mean_strain_in_plane_percent": -0.48, "strain_along_growth_axis_percent": 0.23, "mean_tensile_stress_in_plane_GPa": -0.6, "mean_bond_lengths_A": {"Cd–S": 2.521, "Zn–S": 2.348}, "band_gap_eV": {"HSE06": 2.454, "HSE06 with spin–orbit coupling": 2.442}, "HSE06_valleys_above_conduction_edge_eV": {"Γ": [0.0], "L": [1.73, 1.73, 1.69, 1.69], "X": [1.93, 1.93, 1.85], "Δ": [2.06, 2.06, 2.02]}, "splitting_of_top_two_valence_bands_from_its_parents_under_this_strain_eV": 0.02, "small_cells_own_highest_level_above_the_valence_edge_eV": 0.006, "structure_before_relaxing": {"cell_A": [[7.992, 0.0, 0.0], [0.0, 11.302, 0.0], [0.0, 0.0, 8.053]], "symbols": ["Zn", "S", "Zn", "S", "Cd", "S", "Zn", "S", "Zn", "S", "Cd", "S", "Zn", "S", "Cd", "S", "Cd", "S", "Cd", "S", "Cd", "S", "Cd", "S", "Zn", "S", "Cd", "S", "Cd", "S", "Cd", "S"], "positions_A": [[0.0, 0.0, 1.007], [0.0, 1.413, 3.02], [1.998, 2.826, 3.02], [1.998, 4.238, 1.007], [0.0, 0.0, 5.033], [0.0, 1.413, 7.046], [1.998, 2.826, 7.046], [1.998, 4.238, 5.033], [0.0, 5.651, 1.007], [0.0, 7.064, 3.02], [1.998, 8.476, 3.02], [1.998, 9.889, 1.007], [0.0, 5.651, 5.033], [0.0, 7.064, 7.046], [1.998, 8.476, 7.046], [1.998, 9.889, 5.033], [3.996, 0.0, 1.007], [3.996, 1.413, 3.02], [5.994, 2.826, 3.02], [5.994, 4.238, 1.007], [3.996, 0.0, 5.033], [3.996, 1.413, 7.046], [5.994, 2.826, 7.046], [5.994, 4.238, 5.033], [3.996, 5.651, 1.007], [3.996, 7.064, 3.02], [5.994, 8.476, 3.02], [5.994, 9.889, 1.007], [3.996, 5.651, 5.033], [3.996, 7.064, 7.046], [5.994, 8.476, 7.046], [5.994, 9.889, 5.033]]}, "structure_after_relaxing": {"cell_A": [[7.992, 0.0, 0.0], [0.0, 11.302, 0.0], [0.0, 0.0, 8.048]], "symbols": ["Zn", "S", "Zn", "S", "Cd", "S", "Zn", "S", "Zn", "S", "Cd", "S", "Zn", "S", "Cd", "S", "Cd", "S", "Cd", "S", "Cd", "S", "Cd", "S", "Zn", "S", "Cd", "S", "Cd", "S", "Cd", "S"], "positions_A": [[0.038, 0.078, 1.006], [0.12, 1.453, 2.891], [1.957, 2.902, 2.971], [1.992, 4.243, 1.006], [0.035, 0.096, 5.03], [0.12, 1.453, 7.169], [1.957, 2.902, 7.089], [1.86, 4.1, 5.03], [0.038, 5.582, 1.006], [0.016, 6.805, 3.021], [1.954, 8.405, 2.971], [1.877, 9.967, 1.006], [0.037, 5.567, 5.03], [0.016, 6.805, 7.039], [1.954, 8.405, 7.089], [1.998, 9.828, 5.03], [3.971, 0.07, 1.006], [3.88, 1.59, 3.016], [6.039, 2.886, 2.97], [5.988, 4.436, 1.006], [3.965, 0.08, 5.03], [3.88, 1.59, 7.044], [6.039, 2.886, 7.09], [6.097, 4.305, 5.03], [3.948, 5.588, 1.006], [3.992, 6.942, 2.894], [6.049, 8.413, 2.972], [6.123, 10.025, 1.006], [3.922, 5.583, 5.03], [3.992, 6.942, 7.166], [6.049, 8.413, 7.088], [5.999, 9.887, 5.03]]}}, "superlattice_before_relaxing": {"cell_A": [[7.992, 0.0, 0.0], [0.0, 11.302, 0.0], [0.0, 0.0, 32.084]], "symbols": ["Ge", "Ge", "Ge", "Ge", "Ge", "Ge", "Ge", "Ge", "Ge", "Ge", "Ge", "Ge", "Ge", "Ge", "Ge", "Ge", "Ge", "Ge", "Ge", "Ge", "Ge", "Ge", "Ge", "Ge", "Ge", "Ge", "Ge", "Ge", "Ge", "Ge", "Ge", "Ge", "Ge", "Ge", "Ge", "Ge", "Ge", "Ge", "Ge", "Ge", "Ge", "Ge", "Ge", "Ge", "Ge", "Ge", "Ge", "Ge", "Ge", "Ge", "Ge", "Ge", "Ge", "Ge", "Ge", "Ge", "Ge", "Ge", "Ge", "Ge", "Ge", "Ge", "Ge", "Ge", "Zn", "S", "Zn", "S", "Cd", "S", "Zn", "S", "Zn", "S", "Cd", "S", "Zn", "S", "Cd", "S", "Cd", "S", "Cd", "S", "Cd", "S", "Cd", "S", "Zn", "S", "Cd", "S", "Cd", "S", "Cd", "S", "Zn", "S", "Zn", "S", "Cd", "S", "Zn", "S", "Zn", "S", "Cd", "S", "Zn", "S", "Cd", "S", "Cd", "S", "Cd", "S", "Cd", "S", "Cd", "S", "Zn", "S", "Cd", "S", "Cd", "S", "Cd", "S"], "positions_A": [[0.0, 0.0, 0.999], [0.0, 1.413, 2.998], [1.998, 2.826, 2.998], [1.998, 4.238, 0.999], [0.0, 0.0, 4.996], [0.0, 1.413, 6.994], [1.998, 2.826, 6.994], [1.998, 4.238, 4.996], [0.0, 0.0, 8.993], [0.0, 1.413, 10.991], [1.998, 2.826, 10.991], [1.998, 4.238, 8.993], [0.0, 0.0, 12.99], [0.0, 1.413, 14.988], [1.998, 2.826, 14.988], [1.998, 4.238, 12.99], [0.0, 5.651, 0.999], [0.0, 7.064, 2.998], [1.998, 8.477, 2.998], [1.998, 9.889, 0.999], [0.0, 5.651, 4.996], [0.0, 7.064, 6.994], [1.998, 8.477, 6.994], [1.998, 9.889, 4.996], [0.0, 5.651, 8.993], [0.0, 7.064, 10.991], [1.998, 8.477, 10.991], [1.998, 9.889, 8.993], [0.0, 5.651, 12.99], [0.0, 7.064, 14.988], [1.998, 8.477, 14.988], [1.998, 9.889, 12.99], [3.996, 0.0, 0.999], [3.996, 1.413, 2.998], [5.994, 2.826, 2.998], [5.994, 4.238, 0.999], [3.996, 0.0, 4.996], [3.996, 1.413, 6.994], [5.994, 2.826, 6.994], [5.994, 4.238, 4.996], [3.996, 0.0, 8.993], [3.996, 1.413, 10.991], [5.994, 2.826, 10.991], [5.994, 4.238, 8.993], [3.996, 0.0, 12.99], [3.996, 1.413, 14.988], [5.994, 2.826, 14.988], [5.994, 4.238, 12.99], [3.996, 5.651, 0.999], [3.996, 7.064, 2.998], [5.994, 8.477, 2.998], [5.994, 9.889, 0.999], [3.996, 5.651, 4.996], [3.996, 7.064, 6.994], [5.994, 8.477, 6.994], [5.994, 9.889, 4.996], [3.996, 5.651, 8.993], [3.996, 7.064, 10.991], [5.994, 8.477, 10.991], [5.994, 9.889, 8.993], [3.996, 5.651, 12.99], [3.996, 7.064, 14.988], [5.994, 8.477, 14.988], [5.994, 9.889, 12.99], [0.038, 0.078, 16.993], [0.12, 1.453, 18.878], [1.957, 2.902, 18.958], [1.992, 4.243, 16.993], [0.035, 0.096, 21.017], [0.12, 1.453, 23.157], [1.957, 2.902, 23.076], [1.86, 4.1, 21.017], [0.038, 5.582, 16.993], [0.016, 6.805, 19.008], [1.954, 8.405, 18.958], [1.877, 9.967, 16.993], [0.037, 5.567, 21.017], [0.016, 6.805, 23.027], [1.954, 8.405, 23.077], [1.998, 9.828, 21.017], [3.971, 0.07, 16.993], [3.88, 1.59, 19.004], [6.039, 2.886, 18.958], [5.988, 4.436, 16.993], [3.965, 0.08, 21.017], [3.88, 1.59, 23.031], [6.039, 2.886, 23.077], [6.097, 4.305, 21.017], [3.948, 5.588, 16.993], [3.992, 6.942, 18.882], [6.049, 8.413, 18.96], [6.123, 10.025, 16.993], [3.922, 5.583, 21.017], [3.992, 6.942, 23.153], [6.049, 8.413, 23.075], [5.999, 9.887, 21.017], [0.038, 0.078, 25.041], [0.12, 1.453, 26.926], [1.957, 2.902, 27.006], [1.992, 4.243, 25.041], [0.035, 0.096, 29.065], [0.12, 1.453, 31.205], [1.957, 2.902, 31.125], [1.86, 4.1, 29.065], [0.038, 5.582, 25.041], [0.016, 6.805, 27.056], [1.954, 8.405, 27.006], [1.877, 9.967, 25.041], [0.037, 5.567, 29.065], [0.016, 6.805, 31.075], [1.954, 8.405, 31.125], [1.998, 9.828, 29.065], [3.971, 0.07, 25.041], [3.88, 1.59, 27.052], [6.039, 2.886, 27.006], [5.988, 4.436, 25.041], [3.965, 0.08, 29.065], [3.88, 1.59, 31.079], [6.039, 2.886, 31.125], [6.097, 4.305, 29.065], [3.948, 5.588, 25.041], [3.992, 6.942, 26.93], [6.049, 8.413, 27.008], [6.123, 10.025, 25.041], [3.922, 5.583, 29.065], [3.992, 6.942, 31.201], [6.049, 8.413, 31.123], [5.999, 9.887, 29.065]]}, "superlattice_after_relaxing": {"cell_A": [[7.992, 0.0, 0.0], [0.0, 11.302, 0.0], [0.0, 0.0, 32.084]], "symbols": ["Ge", "Ge", "Ge", "Ge", "Ge", "Ge", "Ge", "Ge", "Ge", "Ge", "Ge", "Ge", "Ge", "Ge", "Ge", "Ge", "Ge", "Ge", "Ge", "Ge", "Ge", "Ge", "Ge", "Ge", "Ge", "Ge", "Ge", "Ge", "Ge", "Ge", "Ge", "Ge", "Ge", "Ge", "Ge", "Ge", "Ge", "Ge", "Ge", "Ge", "Ge", "Ge", "Ge", "Ge", "Ge", "Ge", "Ge", "Ge", "Ge", "Ge", "Ge", "Ge", "Ge", "Ge", "Ge", "Ge", "Ge", "Ge", "Ge", "Ge", "Ge", "Ge", "Ge", "Ge", "Zn", "S", "Zn", "S", "Cd", "S", "Zn", "S", "Zn", "S", "Cd", "S", "Zn", "S", "Cd", "S", "Cd", "S", "Cd", "S", "Cd", "S", "Cd", "S", "Zn", "S", "Cd", "S", "Cd", "S", "Cd", "S", "Zn", "S", "Zn", "S", "Cd", "S", "Zn", "S", "Zn", "S", "Cd", "S", "Zn", "S", "Cd", "S", "Cd", "S", "Cd", "S", "Cd", "S", "Cd", "S", "Zn", "S", "Cd", "S", "Cd", "S", "Cd", "S"], "positions_A": [[0.01, 0.148, 1.124], [-0.002, 1.683, 3.035], [1.996, 3.084, 3.035], [1.997, 4.303, 0.92], [-0.007, 0.23, 5.014], [-0.003, 1.659, 7.006], [1.995, 3.074, 7.026], [1.996, 4.494, 5.028], [0.002, 0.246, 9.003], [0.001, 1.647, 11.003], [2.005, 3.053, 11.047], [1.999, 4.472, 9.041], [0.001, 0.253, 13.006], [-0.004, 1.529, 15.083], [1.98, 2.959, 14.957], [1.997, 4.503, 13.037], [0.019, 5.73, 1.053], [0.003, 7.324, 2.955], [1.992, 8.736, 3.085], [1.985, 10.041, 1.049], [-0.006, 5.9, 4.974], [0.0, 7.3, 6.994], [1.994, 8.714, 7.057], [1.993, 10.13, 5.075], [0.003, 5.89, 9.002], [0.005, 7.318, 10.991], [2.005, 8.724, 11.032], [1.999, 10.137, 9.038], [0.004, 5.913, 12.987], [0.017, 7.134, 15.096], [1.983, 8.57, 14.917], [1.998, 10.143, 13.029], [3.972, 0.145, 1.105], [3.991, 1.673, 3.025], [5.989, 3.08, 3.097], [5.983, 4.397, 1.071], [3.996, 0.229, 5.007], [3.997, 1.663, 6.993], [5.994, 3.074, 7.051], [5.99, 4.49, 5.071], [3.996, 0.244, 8.982], [4.0, 1.636, 10.982], [5.992, 3.055, 11.023], [5.995, 4.481, 9.041], [4.003, 0.248, 12.987], [4.011, 1.615, 14.994], [6.023, 2.976, 14.887], [6.004, 4.507, 12.988], [3.964, 5.74, 1.107], [3.982, 7.324, 2.995], [5.988, 8.736, 3.019], [5.994, 10.075, 0.98], [3.996, 5.903, 5.003], [3.993, 7.306, 7.012], [5.995, 8.712, 7.044], [5.991, 10.111, 5.042], [3.995, 5.889, 9.009], [3.997, 7.304, 11.002], [5.993, 8.721, 11.035], [5.995, 10.137, 9.034], [4.001, 5.915, 13.011], [3.988, 7.176, 15.103], [6.019, 8.56, 14.963], [6.002, 10.126, 13.05], [0.022, -0.048, 16.9], [0.122, 1.222, 18.877], [1.96, 2.669, 18.957], [1.999, 4.133, 17.026], [0.041, -0.132, 21.011], [0.121, 1.211, 23.144], [1.963, 2.649, 23.059], [1.86, 3.853, 21.016], [0.039, 5.56, 16.941], [0.017, 6.561, 19.072], [1.962, 8.145, 18.876], [1.892, 9.777, 16.916], [0.032, 5.306, 21.052], [0.014, 6.57, 23.023], [1.954, 8.174, 23.0], [1.997, 9.588, 20.931], [3.997, -0.034, 16.922], [3.883, 1.373, 19.035], [6.04, 2.663, 18.844], [5.996, 4.251, 16.843], [3.961, -0.155, 21.031], [3.878, 1.333, 23.052], [6.035, 2.631, 23.018], [6.1, 4.038, 20.946], [3.961, 5.555, 16.888], [4.006, 6.691, 18.923], [6.056, 8.152, 18.946], [6.12, 9.784, 16.968], [3.928, 5.318, 21.042], [3.992, 6.711, 23.143], [6.048, 8.18, 23.017], [6.001, 9.665, 20.969], [0.038, -0.172, 25.018], [0.124, 1.212, 26.893], [1.962, 2.66, 26.956], [1.997, 4.0, 25.004], [0.038, -0.16, 29.026], [0.105, 1.284, 31.157], [1.967, 2.773, 31.126], [1.866, 3.849, 29.0], [0.036, 5.33, 25.018], [0.015, 6.547, 27.03], [1.953, 8.146, 26.942], [1.875, 9.715, 24.985], [0.028, 5.296, 29.03], [0.002, 6.709, 30.978], [1.949, 8.376, 31.209], [1.994, 9.58, 28.988], [3.969, -0.183, 25.069], [3.877, 1.344, 27.077], [6.038, 2.633, 26.953], [5.988, 4.181, 24.988], [3.955, -0.177, 29.091], [3.869, 1.317, 31.164], [6.0, 2.776, 31.215], [6.094, 4.032, 29.03], [3.955, 5.343, 25.019], [3.992, 6.683, 26.915], [6.049, 8.151, 26.934], [6.122, 9.781, 24.987], [3.929, 5.319, 29.05], [3.997, 6.824, 31.129], [6.043, 8.39, 31.14], [5.995, 9.669, 28.943]]}, "run_times": ["r²SCAN+rVV10 relaxation of a strained layer in VASP, 2 runs (4 to 32 atoms): 121 to 3,207 s each on 16 vCPUs (AMD EPYC).", "r²SCAN and HSE06 levels of a strained layer in VASP, 2 runs (4 to 32 atoms): 413 to 1,796 s each on 16 vCPUs (AMD EPYC).", "r²SCAN levels of a strained layer, without and with spin–orbit coupling, in VASP, 2 runs (4 to 32 atoms): 45 to 834 s each on 16 vCPUs (AMD EPYC).", "r²SCAN relaxation of the superlattice in VASP (128 atoms): 4,752 s on 60 vCPUs (AMD EPYC)."]}